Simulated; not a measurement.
{"formula": "YSc", "space_group": "Pnma", "property": "plasma frequency and Fermi velocity", "method": {"name": "r²SCAN", "program": "The DFT code and BoltzTraP2 26.3.1", "known_error": "In our tests on 28 metals, its plasma frequencies missed the measured ones by 13% in the median and were mostly too high, most of all in the magnets Fe and FeSn, at 1.7 and 2.6 times the measured."}, "notes": ["BoltzTraP2 interpolated the bands from 390 irreducible k-points. The sums over the Fermi surface are at 300 K, without spin–orbit coupling. The plasma frequency is Drude's, unscreened. All electrons are taken to have one mean free path λ, which isn't calculated. Correlations that make electrons heavier are left out.", "These are the figures of the magnetic order that is given, and can change much with that order.", "The remaining notes are on the crystal's structure and ground state.", "r²SCAN can give a metal moments that are too large, or that the real one lacks, and can choose the wrong order."], "structure": {"cell": {"a": 6.032, "b": 5.594, "c": 6.929}, "sites": [["Y", "4c", 0.0927, 0.25, 0.1267], ["Sc", "4c", 0.075, 0.25, 0.6232]], "relaxed_in": "r²SCAN", "starting_structure": "a calculated one from the Alexandria database"}, "values": {"plasma_frequency_eV": 2.67, "rms_fermi_velocity_1e5_m_per_s": 3.03, "resistivity_times_mean_free_path_1e-16_ohm_m2": 21.8, "lowest_plasma_frequency_eV": 2.29, "highest_plasma_frequency_eV": 3.3, "resistivity_times_mean_free_path_along_best_axis_1e-16_ohm_m2": 14.5, "resistivity_times_mean_free_path_along_worst_axis_1e-16_ohm_m2": 29.2, "spin_polarisation_of_current_percent": 0}, "ground_state": {"method": "r²SCAN", "program": "dft", "energy_above_hull_meV_per_atom": 34, "magnetic_order": "ferromagnetic"}, "notes_on_the_results": {"notes": ["The plasma frequency is 3.30 eV along b, 2.30 along a and 2.29 along c, with a root mean square of 2.67.", "The resistivity times λ is 14.5 × 10⁻¹⁶ Ω m² along b, 29.0 along a and 29.2 along c, with a harmonic mean of 21.8.", "The mean plasma frequency is 1.89 eV for the majority spin and 1.89 eV for the minority spin, which add in squares. In these sums the two spins have 0.40 and 0.47 states per eV and atom, with root-mean-square velocities of 3.16 and 2.91 × 10⁵ m/s. With one relaxation time, the current's spin polarisation is 0%."]}, "run_times": {"this_property": ["r²SCAN single point with band energies, 5 runs (8 atoms, 360 k-points, spin-polarised): from 19 s (bands at 63 k-points) to 58 s (bands at 320 k-points) on 16 vCPUs (Intel Xeon), summing to 3.2 min.", "BoltzTraP2, band interpolation and Boltzmann transport, 3 runs (8 atoms): from 4 s (18 bands, 63 irreducible k-points) to 4 s (21 bands, 390 irreducible k-points) on 4 vCPUs (Intel Xeon), summing to 12 s.", "Together these used 53 vCPU-minutes."]}}